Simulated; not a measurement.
{"formula": "Bi7O5F11", "space_group": "C2", "property": "relaxed structure and ground state", "method": {"name": "vdW-DF2", "program": "VASP 6.6.1", "in_general": "The crystal is relaxed with density functional theory in VASP, a plane-wave PAW code, using vdW-DF2, a nonlocal van der Waals functional, with spin. DFT starts from a learned potential's guess (PET-MAD or PET-OMat) where that lies near the starting structure, and from the starting structure too where the guess goes far. A few collinear magnetic orders are tried wherever a moment survives, and the relaxation keeps the starting symmetry unless such an order lowers it. All this is at 0 K, for perfectly ordered crystals, without zero-point energy, spin–orbit coupling or a Hubbard U. VASP gives the energies, forces and stresses, and our own optimiser moves the atoms and the cell, with the stress corrected for the finite cutoff.", "caveats": ["Spin–orbit coupling, which is left out, may narrow this gap. In our tests on 266 insulators with bismuth, pooled over methods from PBE and r²SCAN to hybrids and G₀W₀, it took 0.45 eV off the gap in the median, and up to 1.7."]}, "values": {"volume_Å3_per_atom": 16.17, "density_g_per_cm3": 7.82, "formation_energy_eV_per_atom": -2.255, "band_gap_eV": 3.69, "least_direct_gap_eV": 3.72, "magnetic_order": "none"}, "structure": {"cell": {"a": 13.785, "b": 5.733, "c": 9.471, "beta": 96.27}, "sites": [["Bi", "2a", 0, 0, 0], ["Bi", "4c", 0.0687, 0.6055, 0.7131], ["Bi", "4c", 0.1269, 0.0196, 0.4219], ["Bi", "4c", 0.1939, 0.5935, 0.138], ["O", "2b", 0, 0.8081, 0.5], ["O", "4c", 0.0598, 0.8225, 0.2254], ["O", "4c", 0.1072, 0.7288, 0.9486], ["F", "2b", 0, 0.3007, 0.5], ["F", "4c", 0.0601, 0.3298, 0.2183], ["F", "4c", 0.147, 0.9643, 0.6919], ["F", "4c", 0.176, 0.2394, 0.9835], ["F", "4c", 0.1929, 0.6561, 0.4656], ["F", "4c", 0.25, 0.9601, 0.2461]], "relaxed_in": "vdW-DF2", "starting_structure": "a measured one from the Crystallography Open Database", "before_relaxation": {"space_group": "C2", "cell": {"a": 13.524, "b": 5.529, "c": 9.189, "beta": 96.17}, "sites": [["Bi", "2a", 0, 0, 0], ["Bi", "4c", 0.0689, 0.6034, 0.7129], ["Bi", "4c", 0.1258, 0.0182, 0.4208], ["Bi", "4c", 0.1939, 0.5904, 0.1396], ["O", "2b", 0, 0.7394, 0.5], ["O", "4c", 0.076, 0.8084, 0.23], ["O", "4c", 0.101, 0.7234, 0.958], ["F", "2b", 0, 0.3204, 0.5], ["F", "4c", 0.053, 0.3134, 0.215], ["F", "4c", 0.141, 0.9934, 0.703], ["F", "4c", 0.181, 0.2354, 0.983], ["F", "4c", 0.195, 0.6744, 0.446], ["F", "4c", 0.245, 0.9864, 0.233]]}}, "measured": ["Measured at 293 K: a = 13.524 Å, b = 5.529 Å, c = 9.189 Å and β = 96.17° (European Journal of Solid State and Inorganic Chemistry 31, 943, 1994; COD 6000685). The relaxed volume is 8.9% larger. In the measured cell, the relaxed fractional coordinates put the farthest atom 0.38 Å from its measured place. One F atom's nearest neighbours in the measured crystal include O at 2.32 Å, and in the relaxed one those two lie 2.91 Å apart."], "notes_on_the_results": {"notes": ["Relaxed Bi₇O₅F₁₁: space group C2, 23 atoms in the primitive cell, 16.17 Å³ per atom, 7.82 g/cm³", "Neighbours: Bi1 has 4 O (2 at 2.23 and 2 at 2.43 Å) and 4 F (2 at 2.81 and 2 at 2.86 Å). Bi2 has 3 O (1 at 2.29, 1 at 2.34 and 1 at 2.43 Å) and 4 F at 2.34 to 2.76 Å [1 more F at 3.06 Å]. Bi3 has 2 O at 2.29 and 2.31 Å and 6 F at 2.29 to 2.71 Å. Bi4 has 2 O at 2.19 and 2.48 Å and 5 F at 2.39 to 2.68 Å [1 more F at 3.13 Å]. O1 and O2 have 4 Bi at 2.29 to 2.48 Å. O3 has 3 Bi (1 at 2.19, 1 at 2.23 and 1 at 2.34 Å). F1 and F2 have 4 Bi at 2.51 to 2.86 Å. F3 and F6 have 3 Bi at 2.34 to 2.68 Å. F4 has 3 Bi (1 at 2.39, 1 at 2.50 and 1 at 2.81 Å, the nearest two 122° apart). F5 has 2 Bi at 2.29 and 2.71 Å (131° apart). The shortest Bi–Bi distance is 3.68 Å.", "DFT ends in this structure both from the starting structure and from a learned potential's guess.", "Formation energy: −2.255 eV per atom, from rhombohedral Bi (space group R-3m), O₂ molecules and F₂ molecules.", "Magnetism: no moments survive from a start with parallel spins.", "Band gap (vdW-DF2): 3.69 eV, indirect, from the zone-boundary point k = (0, 0, 0.5) to the zone-boundary point k = (1, 0, 0). The least direct gap is 3.72 eV, at the zone-boundary point k = (0, 0, 0.5). Spin–orbit coupling, which is left out, may narrow this gap. In our tests on 266 insulators with bismuth, pooled over methods from PBE and r²SCAN to hybrids and G₀W₀, it took 0.45 eV off the gap in the median, and up to 1.7. Here k is in the reciprocal axes of the conventional cell."]}, "run_times": {"this_calculation": ["The learned potential PET-MAD, first guess at the structure, which DFT may not use (23 atoms): 12 s on 4 vCPUs (AMD EPYC).", "VASP, vdW-DF2 single point, 2 runs (23 atoms, spin-polarised, light settings): 1.8 min (15 k-points) and 1.9 min (16 k-points) on 32 vCPUs (AMD EPYC).", "The learned potential PET-OMat, finite-difference Hessian to precondition DFT's relaxation, 3 runs (23 atoms): 12 to 17 s each on 4 vCPUs (AMD EPYC), summing to 43 s.", "VASP, vdW-DF2 relaxation, 3 runs (23 atoms): from 8.3 min (12 k-points, 10 steps) to 24 min (15 k-points, 10 steps) on 32 vCPUs, summing to 51 min.", "VASP, vdW-DF2 single point with band energies (23 atoms, 24 k-points, bands at 130 k-points): 10 min on 32 vCPUs (AMD EPYC).", "Together these used 34 vCPU-hours."]}}